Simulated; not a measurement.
{"formula": "C9H6S2", "space_group": "P-1", "property": "refractive index and optical absorption", "method": {"name": "r²SCAN+rVV10 by independent particles, moved to HSE06's gap, without excitons, local fields, phonons or spin–orbit coupling", "program": "dft", "known_error": "In our tests on three crystals of molecules or rare-gas atoms the refractive index was 6 to 9% too high, partly because their relaxed cells are denser than the measured ones."}, "notes": ["Local fields, which are strong in a molecule or a molecular ion, would lower the index most along its bonds, and can halve the birefringence.", "The onsets rest on HSE06's gap, which is too narrow in such crystals, and leave out excitons, which lower a real edge and so take back much of that error, or reverse it. In our two tests, that gap lay 0.3 and 0.4 eV above the measured edge of absorption.", "Coordinates of k are in the reciprocal axes of the conventional cell."], "caution": "The crystal's structure or ground state is in some doubt; see the notes after the results.", "structure": {"cell": {"a": 7.356, "b": 7.534, "c": 8.162, "alpha": 84.16, "beta": 67.63, "gamma": 65.37}, "sites": [["C", "2i", 0.2073, 0.0368, 0.2456], ["C", "2i", 0.2239, 0.8599, 0.3204], ["C", "2i", 0.2284, 0.055, 0.0677], ["C", "2i", 0.2477, 0.2527, 0.76], ["C", "2i", 0.2602, 0.6998, 0.2207], ["C", "2i", 0.2664, 0.8947, 0.9646], ["C", "2i", 0.2787, 0.0715, 0.6914], ["C", "2i", 0.281, 0.7179, 0.0453], ["C", "2i", 0.289, 0.9086, 0.7829], ["H", "2i", 0.1768, 0.1621, 0.3232], ["H", "2i", 0.208, 0.8452, 0.4581], ["H", "2i", 0.2712, 0.5629, 0.2819], ["H", "2i", 0.2989, 0.0677, 0.553], ["H", "2i", 0.3092, 0.5961, 0.9651], ["H", "2i", 0.317, 0.7776, 0.7148], ["S", "2i", 0.2065, 0.28, 0.9807], ["S", "2i", 0.2489, 0.4436, 0.637]], "relaxed_in": "r²SCAN+rVV10", "starting_structure": "a measured one from the Crystallography Open Database"}, "values": {"refractive_index_at_long_wavelengths": 2.14, "electronic_permittivity": 4.56, "refractive_index_at_589_nm": 2.41, "refractive_index_at_589_nm_by_polarisation": {"at 21° from a": 1.71, "at 42° from b": 2.17, "at 46° from c": 3.12}, "birefringence_at_long_wavelengths": 0.96, "birefringence_at_589_nm": 1.409, "abbe_number": null, "onset_of_direct_absorption_at_1_per_μm_eV": 2.49, "onset_above_band_gap_eV": 0.01, "onset_of_direct_absorption_at_10_per_μm_eV": 2.61, "direct_absorption_at_589_nm_per_μm": 0, "efficiency_of_an_ideal_solar_cell_0.5_μm_thick_by_direct_absorption_percent": 12.7}, "ground_state": {"method": "r²SCAN+rVV10", "program": "dft", "energy_above_hull_meV_per_atom": 180, "magnetic_order": "none"}, "notes_on_the_results": {"notes": ["Every transition is moved up by 0.66 eV, which makes the least direct gap 2.48 eV, as in HSE06. That is also its band gap.", "The transition across r²SCAN+rVV10's least direct gap, at the zone-boundary point k = (0, 0.5, 0), is weak: its Kane energy 2|p|²/m is 0.45 eV, as a mean over polarisations. The first transition at that point whose mean Kane energy is 1 eV or more lies 1.31 eV higher.", "Some polarisation reaches 1 per μm at 2.48 eV, and at 2.68 eV all of them do, a spread of 0.20 eV. The first polarisation lies at 35° from c and the last at 8° from a, 88° apart.", "Up to 9 eV, the mean ε₂, smoothed by 0.1 eV, has peaks of 5.4 at 3.0 eV, 3.2 at 4.0 eV, 4.8 at 5.2 eV and 3.2 at 7.2 eV.", "The mean index rises by 0.6327 from 656 to 486 nm, for an Abbe number of 2.2, which doesn't count, since the crystal absorbs at or near those wavelengths.", "Sunlight (AM1.5G) offers 6.5 mA/cm² above the band gap of 2.48 eV, of which a film 500 nm thick on a mirror, with no reflection at its front, absorbs 6.3. With only the radiative loss of a perfect absorber with that gap, a film's efficiency would be 12.7%.", "The remaining notes are on the crystal's structure and ground state.", "In our tests on crystals of molecules, so narrow a gap in r²SCAN+rVV10 was typically 25 to 40% narrower than HSE06's, which may itself be too narrow."]}, "run_times": {"this_property": ["HSE06 single point with band energies (34 atoms, 3×3×3 k-mesh, bands at 8 k-points): 28 s on 16 vCPUs (AMD EPYC).", "r²SCAN+rVV10 single point with independent-particle optics (34 atoms, 48 k-points, 142 bands, k·p interpolation between the k-points): 25 s on 16 vCPUs (AMD EPYC).", "r²SCAN+rVV10 single point with independent-particle optics (34 atoms, 48 k-points, 1 k-point for the optics, 46 empty bands): 20 s on 16 vCPUs (AMD EPYC).", "Together these used 19 vCPU-minutes."]}}